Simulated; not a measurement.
{"formula": "Hf4InC2As", "space_group": "P-6m2", "property": "relaxed structure and formation energy", "method": {"name": "r²SCAN", "program": "dft", "known_error": "On alloys and other crystals with few anions or none in our tests, it missed measured formation enthalpies by 0.05 eV per atom and volumes by 1.5% on average. Its competing phases and elements may have used any of our builds. Put on one zero, their energies agreed within 0.13 meV per atom in nine of ten, but about one magnetic run in fifty ended in another state."}, "notes": ["A learned potential took the relaxation's first steps, and DFT finished it. No distortion of lower symmetry was looked for, except any that an order of spins or orbitals brings, so the crystal may be unstable against one.", "The values with spin–orbit coupling rest on a further run, with no atom moved. All the others leave it out.", "The hull is built from a list of measured and predicted phases of these elements, in the same method. Most of those were relaxed by a learned potential and then loosely by DFT, which in a few left the potential's cell as it was.", "In our tests the cohesive energies of 22 transition metals missed by 0.4 eV per atom on average, and a compound carries its elements' errors in proportion.", "The states at the Fermi level are averaged over about 0.1 eV.", "A label such as Hf1 counts that element's sites, in the structure's order.", "Our list of phases has no other structure of this formula, so none was compared."], "structure": {"cell": {"a": 3.37, "c": 13.612}, "sites": [["Hf", "2g", 0, 0, 0.3601], ["Hf", "2h", "1/3", "2/3", 0.1804], ["In", "1a", 0, 0, 0], ["C", "2i", "2/3", "1/3", 0.2687], ["As", "1d", "1/3", "2/3", 0.5]], "relaxed_in": "r²SCAN", "before_relaxation": {"source": "a calculated one from the Open Quantum Materials Database", "space_group": "P-6m2", "cell": {"a": 3.367, "c": 13.751}, "sites": [["Hf", "2g", 0, 0, 0.3588], ["Hf", "2h", "1/3", "2/3", 0.1807], ["In", "1a", 0, 0, 0], ["C", "2i", "2/3", "1/3", 0.2681], ["As", "1d", "1/3", "2/3", 0.5]]}}, "values": {"formation_energy_eV_per_atom": -0.947, "energy_above_hull_meV_per_atom": 42, "cohesive_energy_eV_per_atom": 6.69, "band_gap_eV": 0.0, "states_at_fermi_level_per_eV_per_atom": 0.37, "unenhanced_sommerfeld_coefficient_mJ_per_K2_per_mol_of_atoms": 0.86, "density_g_per_cm3": 11.51, "volume_Å3_per_atom": 16.73, "magnetic_order": "none", "formation_energy_with_spin_orbit_eV_per_atom": -0.948, "band_gap_with_spin_orbit_eV": 0.0, "states_at_fermi_level_with_spin_orbit_per_eV_per_atom": 0.37, "dimensions_of_bonding": 3, "is_polar": false, "nearest_neighbours_Å": {"Hf–C": 2.29, "Hf–As": 2.72, "Hf–In": 3.13}, "neighbours": {"Hf1": "3 C at 2.31 Å, 3 As at 2.72 Å and 9 Hf (3 at 3.13 and 6 at 3.37 Å) [HfC₃As₃ octahedron, angles 76 to 94°]", "Hf2": "3 C at 2.29 Å, 9 Hf (3 at 3.13 and 6 at 3.37 Å) and 3 In at 3.13 Å", "In": "6 Hf at 3.13 Å and 6 In at 3.37 Å [anticuboctahedron]", "C": "6 Hf (3 at 2.29 and 3 at 2.31 Å)", "As": "6 Hf at 2.72 Å"}, "lowest_mixture_of_other_formulas": [{"formula": "Hf3InC2", "space_group": "P6_3/mmc", "share_of_atoms": 0.75, "formation_energy_eV_per_atom": -0.935, "structure_is_from": "Alexandria"}, {"formula": "HfAs", "space_group": "P6_3/mmc", "share_of_atoms": 0.25, "formation_energy_eV_per_atom": -1.151, "structure_is_from": "the Materials Project"}], "energy_above_that_mixture_meV_per_atom": 42}, "notes_on_the_results": {"notes": ["Through its 3 C and 3 As, Hf1 shares a face with 1 Hf, edges with 9 Hf, and corners with 9 Hf (Hf–C/As–Hf 138 to 179°). Through its 3 C, Hf2 shares edges with 3 Hf, and corners with 9 Hf (Hf–C–Hf 95 to 179°). That count leaves out In.", "The formation energy is relative to hcp Hf, tetragonal In, graphite and black As (not its usual form).", "No lower state came from starting with parallel spins."]}, "run_times": {"relaxation_and_ground_state": ["The learned potential PET-MAD, first guess at the structure, which DFT may not use (8 atoms): 14 s on 4 vCPUs (AMD EPYC).", "r²SCAN single point, 5 runs (8 atoms): from 16 s (363 k-points, light settings) to 42 s (900 k-points) on 4 vCPUs (Intel Xeon), summing to 2.5 min.", "r²SCAN relaxation (8 atoms, 363 k-points, 5 steps): 35 s on 4 vCPUs (Intel Xeon).", "r²SCAN relaxation (8 atoms, 900 k-points, 4 steps): 27 s on 16 vCPUs (Intel Xeon).", "r²SCAN single point with band energies (8 atoms, 432 k-points, bands at 144 k-points): 56 s on 4 vCPUs (Intel Xeon).", "r²SCAN single point with density of states (8 atoms, 243 k-points, 1,944-point k-mesh for the density of states): 44 s on 4 vCPUs (Intel Xeon).", "r²SCAN+SOC single point with density of states (8 atoms, 243 k-points, 1,944-point k-mesh for the density of states): 30 s on 16 vCPUs (Intel Xeon).", "Together these used 35 vCPU-minutes."]}}